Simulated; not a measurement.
{"formula": "ScSn2", "space_group": "Cmmm", "property": "Mössbauer parameters", "of": {"nucleus": "119Sn"}, "method": {"name": "r²SCAN", "program": "dft", "known_error": "In our tests its isomer shifts missed 27 measured ones by 0.12 mm/s on average, and its splittings were typically a quarter off, and too large for tin(II)."}, "notes": ["The parameters are for atoms at rest. Velocities are for the γ ray of 23.87 keV. The splitting has the sign of eQVzz, for the excited level's tabulated quadrupole moment Q of −132 mb (Stone, IAEA, INDC(NDS)-0833, 2021). A site's number counts its element's sites in the structure's order.", "The isomer shift is against CaSnO₃ or SnO₂, from the density at the nucleus by a straight line that is fitted to the measured shifts of 27 sites. How well it ranks similar crystals hasn't been tested.", "Spin–orbit coupling is left out, which can move the gradients at and beside Sn. In our tests it moved some heavy elements' by next to nothing, and Bi's in Bi₂Se₃ by over half."], "values": {"sites": {"Sn1": {"isomer_shift_mm_per_s": 2.16, "quadrupole_splitting_mm_per_s": -1.37, "Vzz_1e21_V_per_m2": 15.6, "asymmetry": 0.63, "Vzz_axis": "along c"}, "Sn2": {"isomer_shift_mm_per_s": 2.13, "quadrupole_splitting_mm_per_s": -1.41, "Vzz_1e21_V_per_m2": 15.8, "asymmetry": 0.68, "Vzz_axis": "along a"}, "Sn3": {"isomer_shift_mm_per_s": 2.21, "quadrupole_splitting_mm_per_s": -1.62, "Vzz_1e21_V_per_m2": 19.0, "asymmetry": 0.4, "Vzz_axis": "along b"}}, "mean_isomer_shift_mm_per_s": 2.18}, "structure": {"cell": {"a": 4.279, "b": 15.718, "c": 4.238}, "sites": [["Sc", "4i", 0, 0.3539, 0], ["Sn", "2a", 0, 0, 0], ["Sn", "2c", 0.5, 0, 0.5], ["Sn", "4j", 0, 0.1856, 0.5]], "relaxed_in": "r²SCAN", "starting_structure": "a calculated one from the Alexandria database"}, "ground_state": {"method": "r²SCAN", "program": "dft", "energy_above_hull_meV_per_atom": 44, "magnetic_order": "none"}, "notes_on_the_results": {"notes": ["By Löwdin's projections, Sn1's valence shell holds 1.46 s and 2.76 p electrons, of which the p orbital along the axis of Vzz holds 0.77 electrons, and the two across it 1.00 each on average; Sn2's valence shell holds 1.45 s and 2.79 p electrons, of which the p orbital along the axis of Vzz holds 0.78 electrons, and the two across it 1.00 each on average; Sn3's valence shell holds 1.50 s and 2.86 p electrons, of which the p orbital along the axis of Vzz holds 0.79 electrons, and the two across it 1.04 each on average. These counts move charge from anions to cations, so they compare only between sites with like neighbours, and to about 0.03 electron. In our tests such counts followed large changes of a gradient, but not always those of about 10%. In a few test crystals an s electron was worth about +3.6 mm/s of shift, and a p electron −0.4.", "The remaining notes are on the crystal's structure and ground state.", "The crystal lies 44 meV per atom above another structure of this formula, a measured one (COD 2003934) in space group I4_1/amd."]}, "run_times": {"this_property": ["r²SCAN single point with electric field gradients (6 atoms, 2,880 k-points): 9 s on 16 vCPUs (AMD EPYC).", "r²SCAN single point with electric field gradients (6 atoms, 1,350 k-points): 48 s on 4 vCPUs (Intel Xeon).", "r²SCAN single point (6 atoms, 672 k-points): 43 s on 4 vCPUs (Intel Xeon).", "Together these used 8.5 vCPU-minutes."]}}